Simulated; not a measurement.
{"formula": "K10Se4S", "space_group": "I4/m", "property": "Bader charges", "method": {"name": "r²SCAN+rVV10, with Bader's analysis of the density", "program": "our DFT code", "known_error": "In our tests on over 100 crystals, our DFT code's and VASP's mean charges of an element differed by 0.01 e in the median, and by about 0.3 e at most, in perchlorates, where our DFT code's match a calculation with all the electrons."}, "notes": ["A Bader charge is not an oxidation state: in a salt it's usually smaller, and in an alloy it also counts how the atoms share the space.", "Our own script averages the atoms' charges, and gives any maximum of the density on a bond between two like atoms of a non-metal or metalloid to those atoms.", "The remaining notes are on the crystal's structure and ground state.", "The gap in r²SCAN+rVV10 is typically 20 to 30% too narrow, by our tests."], "structure": {"cell": {"a": 11.974, "c": 7.575}, "sites": [["K", "4d", 0, 0.5, 0.25], ["K", "16i", 0.0985, 0.1965, 0.2453], ["Se", "8h", 0.2012, 0.3997, 0], ["S", "2a", 0, 0, 0]], "relaxed_in": "r²SCAN+rVV10", "starting_structure": "a calculated one from the Alexandria database"}, "values": {"mean_charges_e": {"K": 0.77, "Se": -1.54, "S": -1.56}, "mean_basin_volumes_Å3": {"K": 24.4, "Se": 54.7, "S": 48.4}}, "ground_state": {"method": "r²SCAN+rVV10", "program": "our DFT code", "energy_above_hull_meV_per_atom": 1, "magnetic_order": "none"}, "notes_on_the_results": {"notes": ["The basins leave out 6% of the cell, where the density is under 0.001 electrons per bohr³."]}, "run_times": {"this_property": ["Our DFT code, r²SCAN+rVV10 single point with Bader charges (15 atoms, 96 k-points): 15 s on 16 vCPUs (Intel Xeon)."]}}